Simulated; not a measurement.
{"formula": "Mo5Si3", "space_group": "I4/mcm", "property": "vacancy", "of": {"defect": "Mo vacancy", "site": ["Mo", "4b", 0, 0.5, 0.25], "charge": 0}, "method": {"name": "r²SCAN supercell, relaxed in a fixed cell", "program": "dft", "known_error": "In 25 pure metals the vacancy's energy was 0.3 eV from the measured one on average and up to 1.1 eV off; no alloy or metallic compound was checked, and of magnetic compounds only two oxides, whose O vacancies were 0.3 and 0.9 eV too high."}, "notes": ["It is in a supercell of 48 atoms that repeats every 9.6 Å.", "In the compound the chemical potential of Mo is at most its element's, and wherever it is lower, the vacancy costs less by as much.", "An element's sites are numbered in the order in which the structure lists them."], "structure": {"cell": {"a": 9.644, "c": 4.891}, "sites": [["Mo", "4b", 0, 0.5, 0.25], ["Mo", "16k", 0.077, 0.224, 0], ["Si", "4a", 0, 0, 0.25], ["Si", "8h", 0.1672, 0.6672, 0]], "relaxed_in": "r²SCAN", "starting_structure": "a measured one from the Crystallography Open Database"}, "values": {"formation_energy_with_its_atom_put_in_its_element_eV": 1.29, "the_same_with_no_atom_moved_eV": 1.98, "element_as": "bcc Mo (space group Im-3m)", "change_of_net_moment_muB": 0.0}, "ground_state": {"method": "r²SCAN", "program": "dft", "energy_above_hull_meV_per_atom": 0, "magnetic_order": "none"}, "notes_on_the_results": {"notes": ["Of the sites that DFT relaxed, the cheapest is Mo1.", "Relaxing moves the nearest atoms: 2 Mo by 0.14 Å inwards on average; 4 Si by 0.15 Å inwards on average.", "A learned potential (PET-OMat) gave DFT its first guesses, and found no other low minimum by pushing the atoms around this vacancy. Also relaxed: Mo2, 0.78 eV higher (its largest move is Si's 0.16 Å)."]}, "run_times": {"this_property": ["The learned potential PET-OMat, relaxations of a supercell with a vacancy (47 atoms, 2 defect positions): 31 s on 16 vCPUs (AMD EPYC).", "r²SCAN relaxation in a fixed cell, 3 runs (3×3×3 k-mesh): from 41 s (48 atoms, 4 steps) to 74 s (47 atoms, 4 steps) on 16 vCPUs (AMD EPYC), summing to 2.8 min.", "r²SCAN single point, 7 runs: from 16 s (47 atoms, 3×3×3 k-mesh) to 3.7 min (47 atoms, 3×3×3 k-mesh, spin-polarised) on 16 vCPUs (AMD EPYC), summing to 9.1 min.", "r²SCAN single point, 2 runs: 9 s (16 atoms, 81 k-points) and 76 s (47 atoms, 3×3×3 k-mesh) on 4 vCPUs (AMD EPYC).", "Together these used 3.4 vCPU-hours.", "Its runs, timed or not, include those on the perfect crystal, but not any shared ones behind its element's energy."]}}